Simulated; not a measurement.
{"formula": "Ca2Pt9Ga6", "space_group": "P6/mmm", "property": "plasma frequency and Fermi velocity", "method": {"name": "r²SCAN", "program": "The DFT code and BoltzTraP2 26.3.1", "known_error": "In our tests on 28 metals, its plasma frequencies missed the measured ones by 13% in the median and were mostly too high, most of all in the magnets Fe and FeSn, at 1.7 and 2.6 times the measured."}, "notes": ["BoltzTraP2 interpolated the bands from 165 irreducible k-points. The sums over the Fermi surface are at 300 K, without spin–orbit coupling. The plasma frequency is Drude's, unscreened. All electrons are taken to have one mean free path λ, which isn't calculated. Correlations that make electrons heavier are left out."], "values": {"plasma_frequency_eV": 5.68, "rms_fermi_velocity_1e5_m_per_s": 8.43, "resistivity_times_mean_free_path_1e-16_ohm_m2": 14.2, "lowest_plasma_frequency_eV": 3.58, "highest_plasma_frequency_eV": 8.43, "resistivity_times_mean_free_path_along_best_axis_1e-16_ohm_m2": 7.3, "resistivity_times_mean_free_path_along_worst_axis_1e-16_ohm_m2": 27.1}, "structure": {"cell": {"a": 5.596, "c": 11.724}, "sites": [["Ca", "2e", 0, 0, 0.1956], ["Pt", "3f", 0.5, 0, 0], ["Pt", "6i", 0.5, 0, 0.332], ["Ga", "2d", "1/3", "2/3", 0.5], ["Ga", "4h", "1/3", "2/3", 0.1655]], "relaxed_in": "r²SCAN", "starting_structure": "a calculated one from the Alexandria database"}, "ground_state": {"method": "r²SCAN", "program": "dft", "energy_above_hull_meV_per_atom": 82, "magnetic_order": "none"}, "notes_on_the_results": {"notes": ["The plasma frequency is 3.58 eV in the ab plane and 8.43 along c, with a root mean square of 5.68. On their own k-mesh, these sums have 0.32 states per eV and atom at the Fermi level.", "The resistivity times λ is 27.1 × 10⁻¹⁶ Ω m² in the ab plane and 7.30 along c, with a harmonic mean of 14.2."]}, "run_times": {"this_property": ["r²SCAN single point with band energies, 5 runs (17 atoms, 196 k-points): from 19 s (bands at 36 k-points) to 68 s (bands at 320 k-points) on 16 vCPUs, summing to 3.5 min.", "BoltzTraP2, band interpolation and Boltzmann transport, 3 runs (17 atoms, 10 bands): from 7 s (36 irreducible k-points) to 10 s (76 irreducible k-points) on 4 vCPUs (AMD EPYC), summing to 26 s.", "Together these used 58 vCPU-minutes."]}}